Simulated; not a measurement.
{"formula": "GaN", "space_group": "P6_3mc", "property": "a calculation that gave no result", "of": {"calculation": "a search for hops in a learned potential", "settings": {"ion": "Ga", "by": "interstitial"}}, "method": {"name": "a search for hops in a learned potential, for the crystal as relaxed in r²SCAN", "program": "UPET 0.3.1, and the DFT code"}, "notes": ["The remaining notes are on the crystal's structure and ground state.", "The gap in r²SCAN is typically 20 to 30% too narrow, by our tests."], "structure": {"cell": {"a": 3.183, "c": 5.183}, "sites": [["Ga", "2b", "1/3", "2/3", 0], ["N", "2b", "1/3", "2/3", 0.3769]], "relaxed_in": "r²SCAN", "starting_structure": "a calculated one from the Materials Project"}, "ground_state": {"method": "r²SCAN", "program": "dft", "energy_above_hull_meV_per_atom": 0, "magnetic_order": "none"}, "notes_on_the_results": {"notes": ["No barrier is given for interstitial Ga, since the search in the learned potential failed to reach the saddle of a hop that may decide the barrier, and a second search, in PET-OMat, gave no sound path either. So DFT had no sound path to calculate. The search ran in the learned potential PET-MAD, in a supercell of 72 atoms that repeats every 9.5 Å, with the crystal's lattice held. The interstitial and its saddles were then relaxed again in a cell of 216 atoms (14.1 Å), whose energies are given. The potential has no notion of charge. The interstitial can rest in several forms. Form A is at (0.00, 0.00, 0.22), with 3 N at 1.94 Å and 6 Ga at 2.41 to 2.55 Å. Form B, which is 0.11 eV higher, is a pair of Ga atoms 2.44 Å apart that share one Ga site. Energies are counted from the interstitial's lowest form. The interstitial's lowest hops are one from form A to form B, of 0.96 Å, with its saddle at 0.14 eV; one from form A to form B, in which 3 atoms move together, by 2.34, 2.17 and 0.96 Å, at 0.83 eV; one from form A to form A, in which 2 atoms move together, by 2.33 and 2.17 Å, at 0.83 eV; one from form B to form B, in which 3 atoms move together, by 1.77, 1.68 and 0.96 Å, at 0.83 eV; one from form A to form B, in which 2 atoms move together, by 2.81 and 0.96 Å, at 0.91 eV. Of 37 candidate hops, 19 were followed to a saddle, and 11 of those proved to be several hops in a row. As the potential relaxes them, without DFT, the hops that it followed to a saddle cross the crystal in all three directions at 0.83 eV, which is at best an upper limit. That figure doesn't count as a value. Halfway along, and roughly relaxed by the potential in the smaller cell, one hop whose saddle wasn't reached lies at 1.00 eV. The search broke down there, so that is no result. Every barrier, place, length and energy here, but the perfect crystal's, comes from structures that the learned potential relaxed and DFT didn't. Fixed settings of the search for hops, unless a run says otherwise: BFGS relaxes the defect's forms to 0.015 eV/Å or for 150 steps, whichever comes first. A band starts with 5 to 9 images between its ends, and has springs of 1 eV/Å² and the improved tangent. FIRE moves it to 0.3 eV/Å or for 25 steps, and then, with its top image climbing and looser limits for the others, to 0.04 eV/Å or for 80 steps. A band that passes a resting place is split there. A top image that hasn't settled is then moved on its own, by BFGS. A hop is given up if its ends relax to other places, if over 0.12 eV/Å is left on its top image, or if an atom jumps over 2.2 Å between images. In a larger cell BFGS relaxes each form and saddle to 0.01 eV/Å or for 110 steps, with a saddle kept from moving along its band. Any band still running 120 minutes into the search is stopped, and so is any relaxation at 180 minutes. Within one search, any second potential only recalculates the energies, with no atom moved, and its figures aren't given here."]}, "run_times": {"this_calculation": ["The learned potential PET-MAD, relaxations and nudged elastic bands for an interstitial's hops (73 atoms, at least 19 paths, minima and saddles relaxed again with 217 atoms): 19 min on 16 vCPUs (AMD EPYC).", "The learned potential PET-OMat, relaxations and nudged elastic bands for an interstitial's hops (73 atoms, at least 4 paths, minima and saddles relaxed again with 217 atoms): 10 min on 16 vCPUs (AMD EPYC).", "Together these used 7.8 vCPU-hours."]}}